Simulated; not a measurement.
{"formula": "V3Cr2Mn", "space_group": "P4/mmm", "property": "optical response and colour of a metal", "method": {"name": "r²SCAN", "program": "dft", "known_error": "In our tests on 21 metals, its reflectance near 633 nm missed the measured one by 4 percentage points in the median, but by 19 to 28 in copper, TiN and AuAl₂, and in an earlier test by 38 in VN."}, "notes": ["The spectrum is that of independent particles, without local fields or spin–orbit coupling. The free electrons' damping isn't calculated, but taken as 0.1 eV. The transitions between bands are smeared by 0.1 eV, and their lifetimes, which would smooth peaks and dips, are left out.", "A reflectance is a flat surface's at normal incidence, and the colour is that of its mirror reflection in daylight. They and ε are means over polarisations. The film is free-standing and has that mean ε, and the sunlight is AM1.5G. The sphere is far smaller than the wavelength, and a value for a range is a mean over photon energy.", "These are the figures of the magnetic order that is given, and can change much with that order. The plasma energy and colour can be far off if the moments are false.", "The lowest plasmon is taken as the first energy at which ε₁ rises through zero with an ε₂ under 2, or under 5 if that zero is sharp. The strongest peak of energy loss can lie far higher. Over 8 eV ε₁ often grazes zero, so the plasmon can be many eV wide, and another zero could have counted. Its energy hasn't been tested against measurement.", "The remaining notes are on the crystal's structure and ground state.", "r²SCAN puts the magnetic metals Cr, Fe and Co too low in energy beside many of their compounds, so one that has been made can seem unstable, most of all where that element is among its competing phases.", "r²SCAN can give a metal moments that are too large, or that the real one lacks, and can choose the wrong order."], "values": {"unscreened_plasma_energy_of_free_electrons_eV": 5.17, "least_unscreened_plasma_energy_over_polarisations_eV": 4.83, "polarisation_of_plasmon_and_onset": "none, as they are those of the mean ε", "lowest_plasmon_eV": 10.33, "interband_onset_eV": null, "reflectance_percent": {"450 nm": 57, "550 nm": 52, "633 nm": 51, "650 nm": 50}, "permittivity_at_633_nm": {"ε1": 14, "ε2": 22}, "interband_ε2": {"0.5 eV": 39, "0.75 eV": 27, "1 eV": 27, "1.25 eV": 15, "1.5 eV": 16, "2 eV": 23, "3 eV": 32, "5 eV": 10}, "colour_CIELAB": {"L*": 77, "a*": 1, "b*": -4, "C*": 4}, "sunlight_absorbed_by_an_opaque_piece_percent": 43, "daylight_through_a_10_nm_film_percent": 17, "width_of_hyperbolic_range_eV": 0.0, "absorption_of_a_small_sphere_in_water_um2_per_um3": {"400 to 700 nm": 7.1, "700 to 1350 nm": 5.8}, "mean_interband_ε2_from_800_to_2500_nm": 23}, "structure": {"cell": {"a": 2.944, "c": 8.814}, "sites": [["V", "1a", 0, 0, 0], ["V", "2g", 0, 0, 0.3325], ["Cr", "2h", 0.5, 0.5, 0.168], ["Mn", "1d", 0.5, 0.5, 0.5]], "relaxed_in": "r²SCAN", "starting_structure": "a calculated one from the Open Quantum Materials Database"}, "ground_state": {"method": "r²SCAN", "program": "dft", "energy_above_hull_meV_per_atom": 15, "magnetic_order": "ferrimagnetic"}, "notes_on_the_results": {"notes": ["The free electrons' plasma energy is 5.17 eV (5.3 across c and 4.8 along c). The mean ε₁ first rises through zero at 1.29 eV, but with an ε₂ of 16 that is too damped to count as a plasmon. The lowest zero that is sharp, or has little loss, is the plasmon at 10.33 eV.", "Up to 8 eV, the mean ε₂ of the transitions between bands has local peaks of 32 at 3.1 eV and 4.6 at 7.4 eV. It is already over 1 at 0.3 eV, the lowest energy that is looked at, so no onset is given. A clear window, in which it stays under 1 just above the plasmon, is looked for only where the plasmon lies under 5 eV.", "At 633 nm, depending on the polarisation, it reflects 50% across c and 52% along c, a contrast of 2 points.", "Between 0.5 and 5 eV, a small sphere of it in water absorbs with its most prominent peak at 1.32 eV, where its cross-section for each volume is 7.6 μm² per μm³ and ε is −1.5 + 16i for the polarisation that absorbs most. By 5 eV that cross-section has risen further, to 31. The sphere's plasmon needs ε₁ near −3.5 and a small ε₂.", "From 1.19 eV to 1.34 eV, ε₁ is negative for one polarisation and positive for another. But to count as hyperbolic it has to be larger in size than ε₂ in both, and no such range is 0.05 eV wide. Within that stretch it comes nearest at 1.25 eV, where ε is −5.4 + 18i across c and 4.5 + 14i along c."]}, "run_times": {"this_property": ["r²SCAN single point with independent-particle optics (6 atoms, 1,152 k-points, 55 empty bands, spin-polarised): 26 min on 4 vCPUs (AMD EPYC)."]}}